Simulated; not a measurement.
{"formula": "In3AlSb4", "space_group": "P-43m", "property": "point defect", "of": {"defect": "Sb on Al's site"}, "method": {"name": "HSE06 supercell at one k-point, with the atoms held where r²SCAN+rVV10 left them after a search in PBEsol, and corrected for its size", "program": "VASP 6.6.1, with our DFT code for the band gap and the permittivities, and pydefect 0.10.1 for the correction", "known_error": "This sort of defect wasn't checked systematically, but donors' levels deeper than 0.1 eV were 0.3 eV from measured ones on average, and anion vacancies' 0.5 eV."}, "notes": ["Charges from +2 to −2 were calculated, in a supercell of 48 atoms whose images lie 11.1 Å apart. There, at one mean-value k-point, away from Γ, VASP relaxed 15 defect structures with PBEsol, and then, with r²SCAN+rVV10, the best at each charge that the defect held. A relaxation stops, often at its first step in the second functional, once it is predicted to gain under 4 meV more in the first or 8 meV in the second, and that gain is counted. One that runs out of steps may have up to 50 meV left. The size correction (after Kumagai and Oba) uses a static permittivity of 15.2.", "Only the nearest neighbours are listed, so longer bonds may be left out.", "The remaining notes are on the crystal's structure and ground state.", "Without spin–orbit coupling, a narrow gap in r²SCAN+rVV10 of a compound of Sb, Te, Hg or Tl can be too wide as well as too narrow.", "With spin–orbit coupling a gap in r²SCAN+rVV10 is usually too narrow, so it needn't be nearer the real one than the gap without."], "structure": {"cell": {"a": 6.427}, "sites": [["In", "3c", 0, 0.5, 0.5], ["Al", "1a", 0, 0, 0], ["Sb", "4e", 0.2415, 0.2415, 0.2415]], "relaxed_in": "r²SCAN+rVV10", "starting_structure": "an ordered model of a disordered alloy, made by putting other elements into a structure from the Materials Project or the Crystallography Open Database and relaxing it with the learned potential PET-OMat"}, "values": {"host_band_gap_eV": 0.84, "stable_charges": [2, 1, 0], "transition_levels": [{"charges": "+2/+1", "above_valence_band_eV": 0.42, "below_conduction_band_eV": 0.41}, {"charges": "+1/0", "above_valence_band_eV": 0.75, "below_conduction_band_eV": 0.08}]}, "ground_state": {"method": "r²SCAN+rVV10", "program": "our DFT code", "energy_above_hull_meV_per_atom": 6, "magnetic_order": "none"}, "notes_on_the_results": {"notes": ["VASP then ran HSE06 on four of the defect's structures and on the perfect cell, with the atoms held. Those are the states that were stable in r²SCAN or might become so, and the hybrid hasn't tested any other charge. The valence-band top is the perfect cell's highest level, moved by r²SCAN's step from its k-point to the true top, and the gap of 0.8 eV is HSE06's by our DFT code. These values leave out spin–orbit coupling, which narrows the ground state's gap by 0.21 eV.", "As the Fermi level rises through the gap, the defect's charge goes from +2 to +1, then 0. (+2/+1) lies 0.42 eV above the valence-band top and 0.41 eV below the conduction-band bottom. (+1/0) lies 0.75 eV above the valence-band top and 0.08 eV below the conduction-band bottom. No negative state was found to be stable in the gap.", "Counting from the valence-band top, the study from r²SCAN+rVV10's energies, in the same gap, has (+2/+1) at 0.29 eV; (+1/0) at 0.66 eV.", "At a charge of +2, it has 4 Sb at 2.86 Å, where Al had 4 Sb at 2.69 Å. At a charge of +1, with one unpaired electron and 82% of the atoms' spin on five Sb, it has 4 Sb at 2.92 Å, where Al had 4 Sb at 2.69 Å. At a charge of 0, it has 4 Sb at 2.96 to 2.99 Å, where Al had 4 Sb at 2.69 Å.", "The remaining notes are on the crystal's structure and ground state.", "Another structure of this formula, one built by analogy with a form of In₃GaSb₄, in space group I-42m, lies 5 meV per atom below the crystal."]}, "run_times": {"this_property": ["Our DFT code, r²SCAN single point, 2 runs (8 atoms): 11 s (32 k-points) and 18 s (128 k-points) on 4 vCPUs (Intel Xeon).", "Our DFT code, r²SCAN single point with band energies, 3 runs (8 atoms, 5×5×5 k-mesh): from 14 s (bands at 4 k-points) to 20 s (bands at 36 k-points) on 4 vCPUs (Intel Xeon), summing to 49 s.", "Our DFT code, HSE06 single point with band energies (8 atoms, 54 k-points, bands at 2 k-points): 29 s on 16 vCPUs (AMD EPYC).", "Our DFT code, r²SCAN DFPT Γ-point phonons, permittivity and Born charges with their ground state (8 atoms, 128 k-points, 128-point k-mesh for the density and further k-points of its own for the field's response): 39 s on 16 vCPUs (AMD EPYC).", "pydefect, finite-size charge corrections, 20 runs: 2 to 4 s each on 4 vCPUs (Intel Xeon), summing to 49 s.", "Its runs, timed or not, include those on the perfect crystal, and the semilocal search for the defect's structures."]}}